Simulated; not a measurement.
{"formula": "TlGdW2O8", "space_group": "C2/c", "property": "electric field gradients and quadrupole couplings", "method": {"name": "r²SCAN", "program": "dft", "known_error": "In our tests on 74 crystals, none a known magnet or with a U, 83 quadrupole couplings lay typically 10% from the measured ones, but small ones can be far off, and in four salts with nearly degenerate d orbitals Fe's Mössbauer splittings were mostly 1.6 to 3 times too large."}, "notes": ["The gradients are for atoms at rest. Vzz is the tensor's principal value of largest size. A coupling is the size of eQVzz/h, for the isotope's tabulated quadrupole moment Q (Stone, IAEA, INDC(NDS)-0833, 2021). A site's number counts its element's sites in the structure's order.", "Spin–orbit coupling is left out, which can move the gradients at and beside Tl, Gd and W. In our tests it moved some heavy elements' by next to nothing, and Bi's in Bi₂Se₃ by over half.", "The gradient at Gd is less sure than the known error says: in our tests on three metals, Gd's was 0.4 to 1.6 times the measured one.", "We haven't compared a gradient at Tl and W with measurement, so the known error doesn't cover it.", "The gradients are those of the magnetic state, whose order, uneven filling of the orbitals or slight distortion can give a site a gradient or an asymmetry that the structure's symmetry forbids. Where it makes a site's atoms differ, the largest is given. An NQR line leaves out the hyperfine field of that order, which would split it.", "The remaining notes are on the crystal's structure and ground state.", "In a wide-gap oxide of Ti, V, Nb, Ta, Mo or W, the gap in r²SCAN is typically 0 to 15% below the measured edge of absorption, by our tests.", "r²SCAN can choose the wrong magnetic order, or give one to a crystal that really has none."], "caution": "Some of these results are doubtful; see the notes after them.", "structure": {"cell": {"a": 10.746, "b": 10.557, "c": 7.571, "beta": 130.64}, "sites": [["Tl", "4e", 0, 0.2056, 0.25], ["Gd", "4e", 0, 0.7728, 0.25], ["W", "8f", 0.1951, 0.4991, 0.733], ["O", "8f", 0.0245, 0.3936, 0.9725], ["O", "8f", 0.1295, 0.0793, 0.6909], ["O", "8f", 0.1889, 0.4283, 0.4406], ["O", "8f", 0.2286, 0.1566, 0.1303]], "relaxed_in": "r²SCAN", "starting_structure": "a calculated one from the Materials Project"}, "values": {"sites": {"Tl": {"Vzz_1e21_V_per_m2": -2.17, "asymmetry": 0.53}, "Gd": {"Vzz_1e21_V_per_m2": 11.8, "asymmetry": 0.4, "isotope": "155Gd", "quadrupole_coupling_size_MHz": 362, "highest_NQR_line_MHz": 186}, "W": {"Vzz_1e21_V_per_m2": 29.7, "asymmetry": 0.84}, "O1": {"Vzz_1e21_V_per_m2": -2.06, "asymmetry": 0.83, "Vzz_axis": "at 86° to its shortest bond (to W)", "isotope": "17O", "quadrupole_coupling_size_MHz": 1.27, "highest_NQR_line_MHz": 0.347}, "O2": {"Vzz_1e21_V_per_m2": -1.79, "asymmetry": 0.68, "Vzz_axis": "at 59° to its shortest bond (to W)", "isotope": "17O", "quadrupole_coupling_size_MHz": 1.11, "highest_NQR_line_MHz": 0.309}, "O3": {"Vzz_1e21_V_per_m2": 2.41, "asymmetry": 0.32, "Vzz_axis": "along c", "isotope": "17O", "quadrupole_coupling_size_MHz": 1.49, "highest_NQR_line_MHz": 0.439}, "O4": {"Vzz_1e21_V_per_m2": -3.08, "asymmetry": 0.51, "Vzz_axis": "at 59° to its shortest bond (to W)", "isotope": "17O", "quadrupole_coupling_size_MHz": 1.91, "highest_NQR_line_MHz": 0.547}}}, "ground_state": {"method": "r²SCAN", "program": "dft", "energy_above_hull_meV_per_atom": 0, "magnetic_order": "antiferromagnetic", "kind_of_order_is_decided_in_this_method": false}, "notes_on_the_results": {"notes": ["By Löwdin's projections, O1's p orbital along the axis of Vzz holds 1.70 electrons, and the two across it 1.63 each on average; O3's p orbital along the axis of Vzz holds 1.58 electrons, and the two across it 1.63 each on average; O4's p orbital along the axis of Vzz holds 1.69 electrons, and the two across it 1.60 each on average. These counts move charge from anions to cations, so they compare only between sites with like neighbours, and to about 0.03 electron. In our tests an imbalance of under 0.2 electron followed the gradient poorly.", "Where the asymmetry is near 1, Vzz's sign and axis say little.", "The remaining notes are on the crystal's structure and ground state.", "The magnetic order is undecided, since the lowest states are too close to rank with confidence."]}, "run_times": {"this_property": ["r²SCAN single point with electric field gradients (24 atoms, 5×5×5 k-mesh, spin-polarised): 2.0 min on 16 vCPUs (Intel Xeon).", "r²SCAN single point (24 atoms, 5×5×5 k-mesh, spin-polarised): 2.0 min on 16 vCPUs (Intel Xeon).", "Together these used 65 vCPU-minutes."]}}